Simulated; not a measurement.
{"formula": "La5AuS4", "space_group": "C2/m", "property": "electric field gradients and quadrupole couplings", "method": {"name": "r²SCAN+rVV10", "program": "dft", "known_error": "These runs use's own PAW data, which differ from the ground state's."}, "notes": ["The gradients are for atoms at rest. Vzz is the tensor's principal value of largest size. A coupling is the size of eQVzz/h, for the isotope's tabulated quadrupole moment Q (Stone, IAEA, INDC(NDS)-0833, 2021). A site's number counts its element's sites in the structure's order.", "Spin–orbit coupling is left out, which can move the gradients at and beside Au. In our tests it moved some heavy elements' by next to nothing, and Bi's in Bi₂Se₃ by over half."], "caution": "Some of these results are doubtful; see the notes after them.", "values": {"sites": {"La1": {"Vzz_1e21_V_per_m2": -0.66, "asymmetry": 0.41, "isotope": "139La", "quadrupole_coupling_size_MHz": 3.27, "highest_NQR_line_MHz": 0.688}, "La2": {"Vzz_1e21_V_per_m2": -3.41, "asymmetry": 0.09, "isotope": "139La", "quadrupole_coupling_size_MHz": 17.0, "highest_NQR_line_MHz": 3.63}, "La3": {"Vzz_1e21_V_per_m2": -3.38, "asymmetry": 0.4, "isotope": "139La", "quadrupole_coupling_size_MHz": 16.9, "highest_NQR_line_MHz": 3.55}, "Au": {"Vzz_1e21_V_per_m2": 9.22, "asymmetry": 0.65, "Vzz_axis": "along b", "isotope": "197Au", "quadrupole_coupling_size_MHz": 122, "highest_NQR_line_MHz": 65.1}, "S1": {"Vzz_1e21_V_per_m2": -0.6, "asymmetry": 0.13, "isotope": "33S", "quadrupole_coupling_size_MHz": 1.0, "highest_NQR_line_MHz": 0.501}, "S2": {"Vzz_1e21_V_per_m2": 0.41, "asymmetry": 0.77, "isotope": "33S", "quadrupole_coupling_size_MHz": 0.692, "highest_NQR_line_MHz": 0.378}}}, "structure": {"cell": {"a": 14.041, "b": 4.162, "c": 10.331, "beta": 119.75}, "sites": [["La", "2a", 0, 0, 0], ["La", "4i", 0.2028, 0, 0.809], ["La", "4i", 0.3944, 0, 0.6034], ["Au", "2c", 0, 0, 0.5], ["S", "4i", 0.2018, 0, 0.2953], ["S", "4i", 0.4021, 0, 0.1001]], "relaxed_in": "r²SCAN+rVV10", "starting_structure": "a calculated one from the Alexandria database"}, "ground_state": {"method": "r²SCAN+rVV10", "program": "dft", "energy_above_hull_meV_per_atom": 47, "magnetic_order": "none"}, "notes_on_the_results": {"notes": ["At Au, a coarser mesh of k-points changes the gradient by 6%.", "By Löwdin's projections in the DFT code, Au's d orbitals hold 9.54 electrons, and dxy + dx²−y² − (dxz + dyz)/2 − dz² is −0.01, with z along the axis of Vzz. These counts move charge from anions to cations, so they compare only between sites with like neighbours, and to about 0.03 electron. A positive imbalance makes Vzz more positive, but uneven p orbitals, which aren't counted, often outweigh it.", "The gradient at Au is less sure than the known error says. Those of linear gold(I) were 11 to 38% too small, and those of square-planar gold(III) up to 1.9 mm/s off, most of all where the measured one is near zero.", "At La1, La2, La3, S1 and S2, a coarser mesh of k-points may change the gradient by up to a quarter, or by 0.04 × 10²¹ V/m² where it is small."]}, "run_times": {"this_property": ["r²SCAN+rVV10 single point with electric field gradients (10 atoms, 1,600 k-points): 91 s on 16 vCPUs (Intel Xeon).", "r²SCAN+rVV10 single point with electric field gradients on a coarser k-mesh as a check (10 atoms, 735 k-points): 86 s on 4 vCPUs (Intel Xeon).", "r²SCAN+rVV10 single point (10 atoms, 400 k-points): 21 s on 16 vCPUs (AMD EPYC).", "Together these used 36 vCPU-minutes."]}}